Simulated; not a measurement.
{"formula": "La6Ag3N2", "space_group": "I4/mmm", "property": "plasma frequency and Fermi velocity", "method": {"name": "r²SCAN", "program": "The DFT code and BoltzTraP2 26.3.1", "known_error": "In our tests on 28 metals, its plasma frequencies missed the measured ones by 13% in the median and were mostly too high, most of all in the magnets Fe and FeSn, at 1.7 and 2.6 times the measured."}, "notes": ["BoltzTraP2 interpolated the bands from 1223 irreducible k-points. The sums over the Fermi surface are at 300 K, without spin–orbit coupling. The plasma frequency is Drude's, unscreened. All electrons are taken to have one mean free path λ, which isn't calculated. Correlations that make electrons heavier are left out."], "values": {"plasma_frequency_eV": 2.58, "rms_fermi_velocity_1e5_m_per_s": 2.77, "resistivity_times_mean_free_path_1e-16_ohm_m2": 23.0, "lowest_plasma_frequency_eV": 0.99, "highest_plasma_frequency_eV": 3.09, "resistivity_times_mean_free_path_along_best_axis_1e-16_ohm_m2": 16.3, "resistivity_times_mean_free_path_along_worst_axis_1e-16_ohm_m2": 123}, "structure": {"cell": {"a": 4.914, "c": 25.319}, "sites": [["La", "4e", 0, 0, 0.2985], ["La", "8g", 0, 0.5, 0.0863], ["Ag", "2a", 0, 0, 0], ["Ag", "4e", 0, 0, 0.1736], ["N", "4e", 0, 0, 0.3883]], "relaxed_in": "r²SCAN", "starting_structure": "a calculated one from the Alexandria database"}, "ground_state": {"method": "r²SCAN", "program": "dft", "energy_above_hull_meV_per_atom": 81, "magnetic_order": "none"}, "notes_on_the_results": {"notes": ["The plasma frequency is 3.09 eV in the ab plane and 0.99 along c, with a root mean square of 2.58. On their own k-mesh, these sums have 0.93 states per eV and atom at the Fermi level.", "The resistivity times λ is 16.3 × 10⁻¹⁶ Ω m² in the ab plane and 123 along c, with a harmonic mean of 23.0."]}, "run_times": {"this_property": ["r²SCAN single point with band energies (11 atoms, 144 k-points, bands at 35 k-points): 30 s on 4 vCPUs (AMD EPYC).", "r²SCAN single point with band energies, 8 runs (11 atoms, 144 k-points): from 14 s (bands at 72 k-points) to 72 s (bands at 1,223 k-points) on 16 vCPUs (AMD EPYC), summing to 5.2 min.", "BoltzTraP2, band interpolation and Boltzmann transport, 5 runs (11 atoms, 8 bands): from 3 s (35 irreducible k-points) to 13 s (1,223 irreducible k-points) on 4 vCPUs (AMD EPYC), summing to 26 s.", "Together these used 86 vCPU-minutes."]}}